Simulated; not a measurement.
{"formula": "AgPd(CO3)2", "space_group": "P-1", "property": "magnetic ground state among collinear orders", "method": {"name": "r²SCAN", "program": "dft", "known_error": "On insulators without a U in our tests, it told rightly whether a magnet has a net moment or is an antiferromagnet in 124 of 135, missed measured ordered moments by 0.4 μB on average, and gave an order to 9 of 22 that really have none. Its competing phases and elements may have used any of our builds. Put on one zero, their energies agreed within 0.13 meV per atom in nine of ten, but about one magnetic run in fifty ended in another state."}, "notes": ["The moments are spins alone, and a site's is that within a sphere whose radius is about 0.4 of its atom's shortest bond.", "A label such as O3 counts that element's sites, in the structure's order."], "caution": "Some of these results are doubtful; see the notes after them.", "values": {"magnetic_order": "antiferromagnetic", "kind_of_order_is_decided_in_this_method": false, "net_moment_μB_per_formula_unit": 0.0, "site_moments_μB": {"Pd": [0.6, -0.6], "O3": [0.07, -0.07]}, "list_of_orders_from_another_structure_or_filling": [{"order": "the ground state's order (spins opposed in all of the Pd–Pd pairs at 4.71 Å, all at 4.87 Å, none at 4.90 Å and all at 6.18 Å)", "energy_meV_per_magnetic_atom": -0.6}, {"order": "spins opposed in none of the Pd–Pd pairs at 4.71 Å, none at 4.87 Å, none at 4.90 Å and all at 6.18 Å", "energy_meV_per_magnetic_atom": -0.4}, {"order": "spins opposed in all of the Pd–Pd pairs at 4.71 Å, none at 4.87 Å, all at 4.90 Å and none at 6.18 Å", "energy_meV_per_magnetic_atom": 0.0}, {"order": "parallel spins", "energy_meV_per_magnetic_atom": 0}]}, "structure": {"cell": {"a": 4.706, "b": 4.871, "c": 6.176, "alpha": 90.59, "beta": 111.68, "gamma": 118.52}, "sites": [["Ag", "1a", 0, 0, 0], ["Pd", "1g", 0, 0.5, 0.5], ["C", "2i", 0.4827, 0.2512, 0.7128], ["O", "2i", 0.2176, 0.2694, 0.7149], ["O", "2i", 0.2491, 0.4922, 0.2918], ["O", "2i", 0.4815, 0.9921, 0.7298]], "relaxed_in": "r²SCAN", "starting_structure": "a calculated one from the Alexandria database"}, "ground_state": {"method": "r²SCAN", "program": "dft", "energy_above_hull_meV_per_atom": 34}, "notes_on_the_results": {"notes": ["By their coarse meshes of k-points, the list's energies can be several meV off.", "The runs in the list of orders had another structure, spin state or filling of the orbitals than the ground state, so their energies don't measure the coupling of its spins.", "The crystal's relaxation began in space group R-3 with 10 atoms in the primitive cell, and didn't keep that symmetry.", "The magnetic order is undecided, since the lowest states are too close to rank with confidence. One of them has a net moment of 1.0 μB per formula unit, and the values are for another. Spins are opposed in all of the Pd–Pd pairs at 4.71 Å and in all at 4.87 Å. The spins form alternating (−1 1 1) layers, 3.7 Å apart.", "This is the lowest state found from 20 collinear starts. The list's distances and energies, per Pd, are from rougher runs with fewer k-points, on one structure close to the final one. With the two compared states relaxed and with the full k-points, this state lies 0.7 meV per Pd below parallel spins. In the rougher runs, an opposed order at +1.0 meV per Pd has a gap in r²SCAN that is 0.15 eV wider than parallel spins'. The list leaves out further states, from +1.0 up.", "The starting structure's symmetry leaves electrons in a partly filled degenerate level, so strains that split it were tried too, and led to this state.", "Parallel spins gain 123 meV per Pd on leaving the crystal's symmetry, under which the electrons share a degenerate level's orbitals equally. That comes from filling some of those orbitals rather than others, together with the distortion, and mostly from the filling if the atoms hardly move. The comparison of the orders allows for it.", "Without a U, the gap in r²SCAN of a compound with moments on an open d shell can be several times too narrow."]}}